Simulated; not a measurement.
{"formula": "Ba2PAt", "space_group": "R-3m", "property": "refractive index and optical absorption", "method": {"name": "r²SCAN+rVV10 by independent particles, moved to HSE06's gap, without excitons, local fields, phonons or spin–orbit coupling", "program": "dft", "known_error": "In our tests on 54 crystals with direct gaps over 1.2 eV, it missed the refractive index measured below the gap by 3% on average, while Abbe numbers were about a quarter too high, and absorption near the edge was often only half the measured."}, "notes": ["If p, d or f levels of At form a band edge, spin–orbit coupling mixes them, which can brighten a weak or forbidden transition, though not one that parity forbids.", "The onsets share the error of HSE06's gap. In our tests on 150 semiconductors to which it gave 1 to 4 eV, HSE06 missed the measured gap by 0.3 eV on average, and was up to about 1 eV too narrow in ionic ones.", "Coordinates of k are in the reciprocal axes of the conventional cell.", "The remaining notes are on the crystal's structure and ground state.", "Nearly all the compounds of At from which the hull is built are copies of like elements' compounds, so a missing competing phase is likelier than usual.", "Spin–orbit coupling, left out unless a result names it, is strong in At. In our r²SCAN tests it raised four astatides' formation energies by 0.2 eV per At atom, lowered KAtF₄'s by as much, and narrowed the astatides' gaps by up to 0.9 eV.", "The gap in r²SCAN+rVV10 is typically 20 to 30% too narrow, by our tests."], "caution": "Some of these results are doubtful; see the notes after them.", "values": {"refractive_index_at_long_wavelengths": 2.39, "electronic_permittivity": 5.69, "refractive_index_at_589_nm": 2.79, "refractive_index_at_589_nm_by_polarisation": {"across c": 2.82, "along c": 2.75}, "birefringence_at_long_wavelengths": 0.001, "birefringence_at_589_nm": 0.073, "abbe_number": null, "onset_of_direct_absorption_at_1_per_μm_eV": 1.99, "onset_above_band_gap_eV": 0.02, "onset_of_direct_absorption_at_10_per_μm_eV": 2.59, "direct_absorption_at_589_nm_per_μm": 3.9, "efficiency_of_an_ideal_solar_cell_0.5_μm_thick_by_direct_absorption_percent": 22.7}, "structure": {"cell": {"a": 4.747, "c": 25.259}, "sites": [["Ba", "6c", 0, 0, 0.268], ["P", "3a", 0, 0, 0], ["At", "3b", 0, 0, 0.5]], "relaxed_in": "r²SCAN+rVV10", "starting_structure": "a guess, made by putting other elements into another crystal's structure, with its cell estimated from like compounds, by learned potentials and a fit to DFT's volumes"}, "ground_state": {"method": "r²SCAN+rVV10", "program": "dft", "energy_above_hull_meV_per_atom": 0, "magnetic_order": "none"}, "notes_on_the_results": {"notes": ["Every transition is moved up by 0.45 eV, which makes the least direct gap 1.97 eV, as in HSE06. That is also its band gap.", "The transition across r²SCAN+rVV10's least direct gap, at the zone-boundary point k = (0, 0.5, 1), is weak: its Kane energy 2|p|²/m is 0.66 eV, as a mean over polarisations (0.75 across c and 0.48 along c). That is summed over the 2 transitions within about 0.03 eV of the lowest. The first transition at that point whose mean Kane energy is 1 eV or more lies 2.64 eV higher.", "The polarisations' onsets lie close together: their spread, from where one reaches 1 per μm to where all do, is 0.03 eV.", "Up to 9 eV, the mean ε₂, smoothed by 0.1 eV, has peaks of 4.3 at 3.2 eV, 5.4 at 3.7 eV, 6.2 at 5.2 eV and 7.3 at 6.7 eV.", "Light of 589 nm lies above the direct gap, so the index there is the real part of a complex one, which we haven't tested and which can change fast with the wavelength. The mean index rises by 0.2177 from 656 to 486 nm, for an Abbe number of 8.2, which doesn't count, since the crystal absorbs at or near those wavelengths.", "Sunlight (AM1.5G) offers 15.2 mA/cm² above the band gap of 1.97 eV, of which a film 500 nm thick on a mirror, with no reflection at its front, absorbs 14.8. With only the radiative loss of a perfect absorber with that gap, a film's efficiency would be 22.7%.", "Spin–orbit coupling, which is left out, narrows the least direct gap by 0.06 eV, and may move the onsets by as much."]}, "run_times": {"this_property": ["HSE06 single point with band energies (4 atoms, 64 k-points, bands at 2 k-points): 27 s on 16 vCPUs (Intel Xeon).", "r²SCAN+rVV10 single point with independent-particle optics, 2 runs (4 atoms, 108 k-points): 22 s (1 k-point for the optics, 20 empty bands) and 4.4 min (38 empty bands, k·p interpolation between the k-points) on 4 vCPUs (Intel Xeon).", "Together these used 26 vCPU-minutes."]}}